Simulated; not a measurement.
{"formula": "RbAgSO4", "space_group": "P31c", "property": "spin–orbit splittings at the band edges", "method": {"name": "r²SCAN with spin–orbit coupling", "program": "dft", "known_error": "In our tests on 11 semiconductors with no atom heavier than tellurium, r²SCAN's split-off energies were typically 5% under the measured ones (in Carrier and Wei, arXiv:cond-mat/0403409), while its gaps are usually too narrow, and its spin splittings have had only one test against measurement (Sakano et al., arXiv:1205.3005)."}, "notes": ["The bands, and so the gap, were made self-consistent with spin–orbit coupling, with no atom moved.", "Coordinates of k are in the reciprocal axes of the conventional cell.", "The remaining notes are on the crystal's structure and ground state.", "r²SCAN puts Cu's and Ag's filled d levels too high, so such a compound's gap is typically 0.8 to 1.5 eV too narrow, and can close."], "structure": {"cell": {"a": 5.504, "c": 9.196}, "sites": [["Rb", "2a", 0, 0, 0], ["Ag", "2b", "1/3", "2/3", 0.2265], ["S", "2b", "1/3", "2/3", 0.7988], ["O", "2b", "1/3", "2/3", 0.9593], ["O", "6c", 0.1095, 0.3896, 0.744]], "relaxed_in": "r²SCAN", "starting_structure": "a calculated one, made by putting other elements into a structure from the Materials Project or the Crystallography Open Database and relaxing it with the learned potential PET-OMat"}, "values": {"r²SCAN_gap_without_the_coupling_eV": 3.24, "r²SCAN_gap_with_the_coupling_eV": 3.2, "valence_top_at": "near k = (0.44, 0.1, 0.5)", "conduction_bottom_at": "Γ", "valence_spin_splitting_meV": 1, "conduction_spin_splitting_meV": 0, "conduction_spin_splitting_coefficient_α_eV_Å": "under 0.05"}, "ground_state": {"method": "r²SCAN", "program": "dft", "energy_above_hull_meV_per_atom": 16, "magnetic_order": "none"}, "notes_on_the_results": {"notes": ["Without the coupling, neither edge is a threefold level that lies clear of the other bands, so no split-off energy is given.", "Spins at the valence edge: the band's two branches lie within 1 meV of each other. The edge lies 0.120 Å⁻¹ from L, where time reversal makes them meet, and 13 meV higher than the band there. That is more than the splitting, so the edge has been moved by something else, and no linear coefficient describes it.", "Spins at the conduction edge: the band's two branches lie within 1 meV of each other. Near Γ they have no splitting that is linear in k, or one with a coefficient under 0.05 eV Å. The fit gives about 0.012, which is too small to be resolved here."]}, "run_times": {"this_property": ["r²SCAN+SOC single point with band energies (14 atoms, 48 k-points, with a search for the band edges over many further k-points): 40 s on 16 vCPUs (Intel Xeon)."]}}